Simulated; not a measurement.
{"formula": "MgSiP2", "space_group": "Pna2_1", "property": "Bader charges", "method": {"name": "r²SCAN, with Bader's analysis of the density", "program": "our DFT code", "known_error": "In our tests on over 100 crystals, our DFT code's and VASP's mean charges of an element differed by 0.01 e in the median, and by about 0.3 e at most, in perchlorates, where our DFT code's match a calculation with all the electrons."}, "notes": ["A Bader charge is not an oxidation state: in a salt it's usually smaller, and in an alloy it also counts how the atoms share the space.", "Our own script averages the atoms' charges, and gives any maximum of the density on a bond between two like atoms of a non-metal or metalloid to those atoms.", "The remaining notes are on the crystal's structure and ground state.", "The gap in r²SCAN is typically 20 to 30% too narrow, by our tests."], "values": {"mean_charges_e": {"Mg": 1.62, "Si": 2.14, "P": -1.88}, "mean_basin_volumes_Å3": {"Mg": 6.8, "Si": 8.8, "P": 34.1}}, "structure": {"cell": {"a": 6.574, "b": 8.04, "c": 6.349}, "sites": [["Mg", "4a", 0.0881, 0.1205, 0], ["Si", "4a", 0.0694, 0.626, 0.0038], ["P", "4a", 0.0524, 0.6072, 0.3593], ["P", "4a", 0.1029, 0.1458, 0.3997]], "relaxed_in": "r²SCAN", "starting_structure": "a calculated one from the Alexandria database"}, "ground_state": {"method": "r²SCAN", "program": "our DFT code", "energy_above_hull_meV_per_atom": 0, "magnetic_order": "none"}, "run_times": {"this_property": ["Our DFT code, r²SCAN single point with Bader charges (16 atoms, 120 k-points): 30 s on 4 vCPUs (AMD EPYC)."]}}